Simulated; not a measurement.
{"property": "charge levels of a point defect", "host": "θ-Al₂O₃", "formula": "Al2O3", "space_group": "C2/m", "defect": "Si on a site of Al", "symbol": "Si_Al", "method": "The defects' values and the gaps are calculated by DFT, and not measured. The main ones are the hybrid HSE06's, with PBE0's and r²SCAN's beside them where those were obtained. The program is the DFT code, a plane-wave PAW code, at 420 eV, with one mean-value k-point in each supercell. In every functional the cell is held at r²SCAN's lattice, and the host's sites and the distances between them are r²SCAN's. At each charge r²SCAN relaxed many starts in the small cell (sites, bonds made or broken, spins and random moves), and the best of those in the main cell. HSE06 then relaxed the best few at the charges that might be stable, with further starts where a carrier might settle on one atom. PBE0, whose gap is wider, relaxed HSE06's lowest states again. Charged cells have Kumagai and Oba's correction (Phys. Rev. B 89, 195205), by our own code, with the static permittivity. Band edges are the perfect crystal's in the same functional, a hybrid's from a coarse mesh plus r²SCAN's change to a fine one, and they aren't shifted to the measured gap. As a check of the size, r²SCAN's lowest structures were relaxed again in the large cell. There is no spin–orbit coupling, dispersion term or vibrational energy. Each run's spin is collinear and fixed. Open shells with no net spin were tried only on dangling bonds in a covalent crystal, or where some moments had turned over by themselves. Holes on separate anions were mostly tried only with parallel spins, so their net spin is undecided.", "known_error": "Against 60 measured levels of pairs, most of them in Si and none a deep one in an oxide, this method's HSE06 missed by 0.09 eV on average and by at most 0.42, so close levels or spins may be in the wrong order, and 14 of the 60 came out metastable or at or beyond a band's edge. Against 18 measured binding energies HSE06 missed by 0.21 eV on average and by at most 0.74, nearly always binding too strongly. Other functionals' values weren't checked against measurements. Levels in wide-gap oxides and nitrides are probably less sure, since they move with the share of exact exchange. The large cell moved about 95% of r²SCAN's levels and bindings by 0.09 eV or less, though it tends to move a layered host's further. Searching 61 defects again, with three times the random moves, found a lower state in HSE06 for 5 of them, by 0.2 to 0.5 eV, and at 7 of 183 stable charges.", "definitions": "Each charge has the lowest sites, shape and spin that were found for it, so a level may join states on unlike sites. Levels are thermodynamic. Stable charges, structures and unlabelled values are HSE06's. A level at or just beyond an edge is of a localised state, and may lie inside the real gap, above all where HSE06's is too narrow. Another functional's values are for the same charges, from its own valence band, and may lie outside its own gap. They're left out where no such state was obtained in it, or its lowest isn't counted. A state isn't counted if a carrier has over 30% of its weight spread on the far half of the atoms, so shallow, hydrogen-like levels are missing, and such a donor or acceptor shows as charged across the gap. Nor is one in which the host breaks down at an extreme charge, by joining its anions with more holes than the parts bring or by further atoms leaving their sites, though most that have a milder charge's shape do count, as do most pairs with v_O at +2. Such states weren't searched in full. A state's energy is its cell's less the perfect cell's, with its electrons exchanged at the valence band's top and no reservoir for its atoms. Its nearest atoms are in Å from its middle. An atom's moment is the spin in its share of the cell, which can be a neighbour's dangling bond's. A small v is a vacancy.", "notes_with_values_in_HSE06_unless_they_name_another_method": [], "band_gap_eV": {"HSE06": 6.57, "PBE0": 7.32, "r2SCAN": 5.55}, "stable_charges_in_HSE06": [1, -1], "charge_transition_levels": [{"transition": "(+1/-1)", "above_valence_band_eV": {"HSE06": 6.18, "PBE0": 6.58, "r2SCAN": 5.37, "r2SCAN_in_the_large_cell": 5.36}, "below_conduction_band_in_HSE06_eV": 0.38}], "levels_of_metastable_charges_between": [{"transition": "(+1/0)", "above_valence_band_eV": {"HSE06": 6.24, "PBE0": 6.64, "r2SCAN": 5.34, "r2SCAN_in_the_large_cell": 5.34}, "below_conduction_band_in_HSE06_eV": 0.33}, {"transition": "(0/-1)", "above_valence_band_eV": {"HSE06": 6.13, "PBE0": 6.52, "r2SCAN": 5.4, "r2SCAN_in_the_large_cell": 5.38}, "below_conduction_band_in_HSE06_eV": 0.44}], "states": [{"method": "HSE06", "charge": 1, "stable_for_fermi_levels_eV": [0.0, 6.18], "net_spin_μB": 0, "structure": "One Si lies on a 4-fold site of Al, with 4 O at 1.64 to 1.66 Å.", "energy_eV": {"HSE06": -100.772}, "of_which_Kumagai_Oba_correction_eV": 0.207, "nearest_atoms": ["Si 0.00 0.00 0.00", "O -0.39 0.00 -1.59", "O 0.87 1.36 0.27", "O 0.87 -1.36 0.27", "O -1.22 0.00 1.13"]}, {"method": "HSE06", "charge": 0, "stable_for_fermi_levels_eV": null, "net_spin_μB": 1, "structure": "One Si lies on a 4-fold site of Al, with 4 O at 1.69 to 1.75 Å. Its largest moments, in μB, are 0.37 on Si, 0.17 on Al and 0.11 on O.", "energy_eV": {"HSE06": -94.53}, "of_which_Kumagai_Oba_correction_eV": 0}, {"method": "HSE06", "charge": -1, "stable_for_fermi_levels_eV": [6.18, 6.57], "net_spin_μB": 0, "structure": "One Si lies 0.38 Å from a 4-fold site of Al, with 4 O at 1.75 to 1.90 Å and 1 Al at 2.32 Å.", "energy_eV": {"HSE06": -88.402}, "of_which_Kumagai_Oba_correction_eV": 0.184, "nearest_atoms": ["Si 0.00 0.00 0.00", "O -0.17 -0.42 -1.69", "O 1.35 1.05 0.41", "O 0.95 -1.55 0.32", "O -1.19 -0.43 1.42", "Al 0.03 2.32 0.05"]}, {"method": "HSE06", "charge": -2, "stable_for_fermi_levels_eV": null, "net_spin_μB": 1, "structure": "One Si lies 0.38 Å from a 4-fold site of Al, with 4 O at 1.72 to 2.02 Å and 1 Al at 2.35 Å. Its largest moments, in μB, are 0.27 on Al and 0.26 on Al.", "energy_eV": {"HSE06": -80.89}, "of_which_Kumagai_Oba_correction_eV": 0.74}], "search": {"charges_tried": [-3, -2, -1, 0, 1], "r2SCAN_relaxations_in_the_small_cell": 311, "r2SCAN_relaxations_in_the_main_cell": 24, "HSE06_relaxations": 8}, "host_crystal": {"lattice": "relaxed in r²SCAN", "primitive_cell_Å": ["0.0000 2.9092 0.0000", "-1.3529 0.0000 5.4543", "5.9033 -1.4546 -0.0127"], "atoms_Å": ["Al 0.6674 0.0000 1.6106", "Al 3.8830 1.4546 3.8310", "Al 3.7904 0.0000 0.9883", "Al 0.7599 1.4546 4.4533", "O 1.0732 0.0000 3.3170", "O 3.4771 1.4546 2.1246", "O 1.9574 0.0000 0.3608", "O 2.5929 1.4546 5.0808", "O 4.8216 0.0000 4.1177", "O -0.2713 1.4546 1.3239"], "static_permittivity_in_r2SCAN_xx_yy_zz": [8.1, 8.5, 8.4], "supercells": {"small": {"atoms": 100, "nearest_image_Å": 10.2}, "main": {"atoms": 190, "nearest_image_Å": 12.9, "matrix": [[4, -1, 0], [1, -1, -2], [3, 2, 1]], "k_point": [0.188, 0.353, 0.25]}, "large": {"atoms": 380, "nearest_image_Å": 16.2}}}, "run_times": ["search of many r²SCAN relaxations, four at a time, in the small cell, 5 runs (100 atoms): 576 to 1,549 s each on 16 vCPUs (AMD EPYC).", "r²SCAN relaxation, in the main cell, 25 runs: 33 to 258 s each on 8 vCPUs (AMD EPYC).", "HSE06 band edges, in the primitive cell (10 atoms): 11 s on 32 vCPUs (AMD EPYC).", "r²SCAN band edges, in the primitive cell, 2 runs (10 atoms): 6 to 38 s each on 32 vCPUs (AMD EPYC).", "HSE06 relaxation, in the main cell, 9 runs: 5 to 11 s each on one H100.", "r²SCAN relaxation, in the large cell, 4 runs: 4 to 8 s each on one H100.", "PBE0 relaxation, in the main cell, 4 runs: 5 to 7 s each on one H100.", "PBE0 band edges, in the primitive cell (10 atoms): 12 s on 32 vCPUs (AMD EPYC)."]}